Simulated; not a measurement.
{"formula": "Mg2ZnSeS2", "space_group": "Cmc2_1", "property": "point defect", "of": {"defect": "Zn vacancy"}, "method": {"name": "HSE06 supercell at one k-point, with the atoms held where r²SCAN left them after a search in PBEsol, and corrected for its size", "program": "VASP 6.6.1, with our DFT code for the band gap and the permittivities, and pydefect 0.10.1 for the correction", "known_error": "This sort of defect wasn't checked systematically, but donors' levels deeper than 0.1 eV were 0.3 eV from measured ones on average, and anion vacancies' 0.5 eV."}, "notes": ["Charges from +4 to −2 were calculated, in a supercell of 48 atoms whose images lie 9.6 Å apart. There, at one mean-value k-point, away from Γ, VASP relaxed 50 defect structures with PBEsol, and then, with r²SCAN, the best at each charge that the defect held. A relaxation stops, often at its first step in the second functional, once it is predicted to gain under 4 meV more in the first or 8 meV in the second, and that gain is counted. One that runs out of steps may have up to 50 meV left. The size correction (after Kumagai and Oba) uses a static permittivity of 7.0 to 7.6 by axis.", "VASP then ran HSE06 on six of the defect's structures and on the perfect cell, with the atoms held. Those are the states that were stable in r²SCAN or might become so, and the hybrid hasn't tested any other charge. The valence-band top is the perfect cell's highest level, moved by r²SCAN's step from its k-point to the true top, and the gap of 3.8 eV is HSE06's by our DFT code.", "At a charge of 0 or above, the vacancy's holes can bond the anions around it in many ways. So further starting structures brought those anions together, or moved one towards the empty site. The most promising new structures, if any, were also relaxed in r²SCAN, and count where it finds them clearly lower. A still lower one isn't ruled out.", "The remaining notes are on the crystal's structure and ground state.", "The gap in r²SCAN is typically 20 to 30% too narrow, by our tests."], "caution": "Some of these results are doubtful; see the notes after them.", "values": {"host_band_gap_eV": 3.81, "stable_charges": [2, 0, -1, -2], "transition_levels": [{"charges": "+2/0", "above_valence_band_eV": 0.94, "below_conduction_band_eV": 2.87}, {"charges": "0/-1", "above_valence_band_eV": 1.61, "below_conduction_band_eV": 2.2}, {"charges": "-1/-2", "above_valence_band_eV": 1.63, "below_conduction_band_eV": 2.18}]}, "structure": {"cell": {"a": 11.991, "b": 6.971, "c": 6.532}, "sites": [["Mg", "8b", 0.1706, 0.1625, 0], ["Zn", "4a", 0, 0.3251, 0.4845], ["Se", "4a", 0, 0.3421, 0.8607], ["S", "8b", 0.163, 0.1692, 0.3759]], "relaxed_in": "r²SCAN", "starting_structure": "a calculated one from the Alexandria database"}, "ground_state": {"method": "r²SCAN", "program": "our DFT code", "energy_above_hull_meV_per_atom": 36, "magnetic_order": "none"}, "notes_on_the_results": {"notes": ["As the Fermi level rises through the gap, the defect's charge goes from +2 to 0, then −1, then −2. (+2/0) lies 0.94 eV above the valence-band top and 2.87 eV below the conduction-band bottom. It takes more than one electron at once (negative U), and there the charge +1 lies 0.49 eV higher. (0/−1) lies 1.61 eV above the valence-band top and 2.20 eV below the conduction-band bottom. (−1/−2) lies 1.63 eV above the valence-band top and 2.18 eV below the conduction-band bottom.", "Counting from the valence-band top, the study from r²SCAN's energies, in the same gap, has (+2/0) at 0.91 eV; (0/−1) at 1.34 eV; (−1/−2) at 1.72 eV.", "At a charge of −2, its 2 nearest S (at first 2.35 Å away) move about 0.1 Å outwards, and its 2 nearest Se (at first 2.46 Å away) move about 0.05 Å inwards. At a charge of −1, with one unpaired electron and 83% of the atoms' spin on two Se, its 2 nearest S (at first 2.35 Å away) move by under 0.05 Å on average, and its 2 nearest Se (at first 2.46 Å away) move about 0.05 Å inwards. At a charge of 0, one Se atom nearby moves 1.1 Å towards the site, and then has 1 Se at 2.43 Å and 2 Mg at 2.68 Å. At a charge of +2, one Se atom nearby moves 3.1 Å, into the empty site, and then has 2 S at 2.47 Å and 1 Se at 2.51 Å.", "At a charge of +2 it has in effect become Se on Zn's site beside a vacancy of Se. No barrier to that change was calculated, so a plain vacancy may persist, with other levels. Only the nearest neighbours are listed, so longer bonds may be left out.", "The charge −1 is stable by only 0.01 eV, which is within this method's error, so it may not be stable at all. HSE06 often makes so wide a gap too narrow, by a few tenths of an eV or, in the widest, by over 2 eV, so levels may lie further from one edge or both than is given, and one just inside the true gap may be missed."]}, "run_times": {"this_property": ["Our DFT code, r²SCAN single point (12 atoms, 36 k-points): 14 s on 4 vCPUs (Intel Xeon Platinum 8259CL).", "Our DFT code, HSE06 single point (12 atoms, 3×3×3 k-mesh): 29 s on 16 vCPUs (AMD EPYC).", "Our DFT code, r²SCAN single point with band energies (12 atoms, 105 k-points, bands at 4 k-points): 11 s on 4 vCPUs (Intel Xeon 6975P-C).", "Our DFT code, r²SCAN DFPT Γ-point phonons, permittivity and Born charges with their ground state (12 atoms, 36 k-points, further k-points of its own for the field's response): 39 s on 16 vCPUs (AMD EPYC).", "pydefect, finite-size charge corrections, 50 runs: 2 s each on 4 vCPUs, summing to 1.7 min.", "Its runs, timed or not, include those on the perfect crystal, and the semilocal search for the defect's structures."]}}